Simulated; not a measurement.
{"formula": "CuFe2I6Br2", "space_group": "P-1", "property": "Bader charges", "method": {"name": "r²SCAN+U+rVV10 (U = 3 eV on Cu and 2.5 eV on Fe), with Bader's analysis of the density", "program": "our DFT code", "known_error": "In our tests on over 100 crystals, our DFT code's and VASP's mean charges of an element differed by 0.01 e in the median, and by about 0.3 e at most, in perchlorates, where our DFT code's match a calculation with all the electrons."}, "notes": ["Sites are numbered by element in the order of the structure's list, and are given only where an element's atoms differ by 0.05 e or more.", "A Bader charge is not an oxidation state: in a salt it's usually smaller, and in an alloy it also counts how the atoms share the space.", "Our own script averages the atoms' charges, and gives any maximum of the density on a bond between two like atoms of a non-metal or metalloid to those atoms.", "The values leave out spin–orbit coupling.", "The remaining notes are on the crystal's structure and ground state.", "In our tests on five chlorides and bromides, the gap in r²SCAN with a U was up to 1.5 eV too narrow.", "With spin–orbit coupling a gap in r²SCAN+U+rVV10 is usually too narrow, so it needn't be nearer the real one than the gap without.", "r²SCAN+U+rVV10 can choose the wrong magnetic order, or give one to a crystal that really has none."], "caution": "The crystal's structure or ground state is in some doubt; see the notes after the results.", "values": {"mean_charges_e": {"Cu": 0.54, "Fe": 1.2, "I": -0.33, "Br": -0.47}, "charges_of_unlike_sites_e": {"I1": -0.31, "I2": -0.31, "I3": -0.39}, "mean_basin_volumes_Å3": {"Cu": 13.9, "Fe": 13.9, "I": 44.0, "Br": 41.1}}, "structure": {"cell": {"a": 6.863, "b": 6.99, "c": 9.642, "alpha": 92.87, "beta": 93.68, "gamma": 116.05}, "sites": [["Cu", "1a", 0, 0, 0], ["Fe", "2i", 0.3341, 0.6745, 0.7382], ["I", "2i", 0.0142, 0.3159, 0.174], ["I", "2i", 0.3186, 0.9833, 0.1628], ["I", "2i", 0.3231, 0.3272, 0.8106], ["Br", "2i", 0.3172, 0.6901, 0.5013]], "relaxed_in": "r²SCAN+U+rVV10 (U = 3 eV on Cu and 2.5 eV on Fe)", "starting_structure": "a calculated one from the Alexandria database"}, "ground_state": {"method": "r²SCAN+U+rVV10", "program": "our DFT code", "energy_above_hull_meV_per_atom": 172, "magnetic_order": "antiferromagnetic", "kind_of_order_is_decided_in_this_method": false}, "notes_on_the_results": {"notes": ["The basins leave out 6% of the cell, where the density is under 0.001 electrons per bohr³.", "The remaining notes are on the crystal's structure and ground state.", "The crystal's relaxation began in space group P-3 with 11 atoms in the primitive cell, and didn't keep that symmetry.", "The magnetic order is undecided, since the states that were compared may fill their orbitals differently.", "Against the structure on which the magnetic orders were first compared, the lowest one's relaxation strains the crystal by up to 8.2% and shifts atoms by up to 0.24 Å.", "The ground state's band edges weren't searched for again with spin–orbit coupling, so its gap with that may be too wide."]}, "run_times": {"this_property": ["Our DFT code, r²SCAN+U+rVV10 single point with Bader charges (22 atoms, 144 k-points, spin-polarised): 3.3 min on 32 vCPUs (Intel Xeon)."]}}